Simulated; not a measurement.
{"formula": "Ba5OSe4", "space_group": "I4", "property": "Bader charges", "method": {"name": "r²SCAN+rVV10, with Bader's analysis of the density", "program": "our DFT code", "known_error": "In our tests on over 100 crystals, our DFT code's and VASP's mean charges of an element differed by 0.01 e in the median, and by about 0.3 e at most, in perchlorates, where our DFT code's match a calculation with all the electrons."}, "notes": ["A Bader charge is not an oxidation state: in a salt it's usually smaller, and in an alloy it also counts how the atoms share the space.", "Our own script averages the atoms' charges, and gives any maximum of the density on a bond between two like atoms of a non-metal or metalloid to those atoms.", "The remaining notes are on the crystal's structure and ground state.", "The gap in r²SCAN+rVV10 is typically 20 to 30% too narrow, by our tests."], "values": {"mean_charges_e": {"Ba": 1.44, "O": -1.48, "Se": -1.42}, "mean_basin_volumes_Å3": {"Ba": 28.4, "O": 23.0, "Se": 41.9}}, "structure": {"cell": {"a": 10.071, "c": 6.557}, "sites": [["Ba", "2a", 0, 0, 0], ["Ba", "8c", 0.0894, 0.2741, 0.4414], ["O", "2a", 0, 0, 0.3828], ["Se", "8c", 0.093, 0.3008, 0.9374]], "relaxed_in": "r²SCAN+rVV10", "starting_structure": "a calculated one from the Alexandria database"}, "ground_state": {"method": "r²SCAN+rVV10", "program": "our DFT code", "energy_above_hull_meV_per_atom": 85, "magnetic_order": "none"}, "run_times": {"this_property": ["Our DFT code, r²SCAN+rVV10 single point with Bader charges (10 atoms, 108 k-points): 41 s on 4 vCPUs (AMD EPYC)."]}}